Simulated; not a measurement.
{"formula": "C8H5BrO3", "space_group": "P2_1/c", "property": "relaxed structure and formation energy", "method": {"name": "r²SCAN+rVV10", "program": "dft", "known_error": "On molecular and organic crystals with hydrogen in our tests, none with a Hubbard U, it put 14 formation energies 0.1 eV per atom below their measured enthalpies, and made volumes 5% too small, on average. Its competing phases and elements may have used any of our builds. Put on one zero, their energies agreed within 0.13 meV per atom in nine of ten, but about one magnetic run in fifty ended in another state."}, "notes": ["The hull is built from a list of measured and predicted phases of these elements, in the same method. Most of those were relaxed by a learned potential and then loosely by DFT, which in a few left the potential's cell as it was.", "The formation energy leaves out zero-point energy, which matters with so much hydrogen.", "The cohesive energy is relative to free atoms, and not to free molecules.", "An organic compound can lie far above the hull and still keep, since its bonds change only over high barriers.", "The groups are judged by their atoms' distances, and leave out bonds to metals.", "A label such as C1 counts that element's sites, in the structure's order.", "The formation energy is relative to graphite, H₂ molecules, O₂ molecules and solid Br₂.", "Our list of phases has no other structure of this formula, so none was compared.", "In a crystal of molecules, the gap in r²SCAN+rVV10 was typically 35 to 45% narrower than by G₀W₀ in our tests."], "structure": {"cell": {"a": 7.408, "b": 3.861, "c": 25.715, "beta": 101.52}, "sites": [["C", "4e", 0.0266, 0.1101, 0.3715], ["C", "4e", 0.0393, 0.7049, 0.0833], ["C", "4e", 0.0843, 0.0942, 0.6676], ["C", "4e", 0.2076, 0.2313, 0.3644], ["C", "4e", 0.212, 0.5997, 0.0766], ["C", "4e", 0.2627, 0.1923, 0.661], ["C", "4e", 0.3246, 0.0967, 0.615], ["C", "4e", 0.379, 0.1019, 0.2014], ["H", "4e", 0.048, 0.1358, 0.9461], ["H", "4e", 0.1181, 0.1708, 0.2329], ["H", "4e", 0.2571, 0.1196, 0.3303], ["H", "4e", 0.459, 0.1848, 0.6098], ["H", "4e", 0.5131, 0.0196, 0.1934], ["O", "4e", 0.0192, 0.193, 0.7098], ["O", "4e", 0.2995, 0.0554, 0.8932], ["O", "4e", 0.3319, 0.0148, 0.243], ["Br", "4e", 0.2949, 0.7369, 0.0147]], "relaxed_in": "r²SCAN+rVV10", "before_relaxation": {"source": "a measured one from the Crystallography Open Database", "space_group": "P2_1/c", "cell": {"a": 7.521, "b": 3.937, "c": 26.077, "beta": 99.8}, "sites": [["C", "4e", 0.0256, 0.1263, 0.3713], ["C", "4e", 0.0393, 0.7136, 0.0837], ["C", "4e", 0.0818, 0.069, 0.6669], ["C", "4e", 0.2054, 0.2418, 0.3634], ["C", "4e", 0.2095, 0.6103, 0.0768], ["C", "4e", 0.2563, 0.165, 0.6598], ["C", "4e", 0.3177, 0.0769, 0.6143], ["C", "4e", 0.3716, 0.1393, 0.1997], ["H", "4e", 0.041, 0.158, 0.944], ["H", "4e", 0.101, 0.218, 0.228], ["H", "4e", 0.243, 0.151, 0.334], ["H", "4e", 0.434, 0.164, 0.612], ["H", "4e", 0.487, 0.068, 0.192], ["O", "4e", 0.0144, 0.158, 0.7092], ["O", "4e", 0.2955, 0.0559, 0.8924], ["O", "4e", 0.3267, 0.0562, 0.2408], ["Br", "4e", 0.2931, 0.7381, 0.0154]]}}, "values": {"formation_energy_eV_per_atom": -0.276, "energy_above_hull_meV_per_atom": 284, "cohesive_energy_eV_per_atom": 5.18, "band_gap_eV": 2.31, "gap_is_direct": true, "least_direct_gap_eV": 2.31, "density_g_per_cm3": 2.11, "volume_Å3_per_atom": 10.6, "magnetic_order": "none", "covalent_groups_of_non_metals_per_formula_unit": {"C8H5BrO3": 1}, "dimensions_of_bonding": 0, "is_polar": false, "nearest_neighbours_Å": {"H–O": 1.0, "C–H": 1.08, "C–O": 1.22, "C–C": 1.38, "C–Br": 1.89}, "neighbours": {"C1 and C6": "3 C at 1.40 to 1.47 Å", "C2 and C7": "1 H at 1.08 to 1.09 Å and 2 C at 1.38 to 1.40 Å (C–C–C 120 to 121°)", "C3": "1 O at 1.33 Å and 2 C at 1.41 and 1.42 Å", "C4 and C8": "1 H at 1.10 Å, 1 O at 1.22 to 1.24 Å and 1 C at 1.45 to 1.47 Å (O–C–C 123 to 124°)", "C5": "2 C at 1.38 and 1.39 Å (121° apart) and 1 Br at 1.89 Å", "H1, H3, H4 and H5": "1 C at 1.08 to 1.10 Å", "H2": "1 O at 1.00 Å, facing 1 O at 1.67 Å (O–H···O 148°)", "O1": "1 H at 1.00 Å and 1 C at 1.33 Å", "O2 and O3": "1 C at 1.22 to 1.24 Å", "Br": "1 C at 1.89 Å"}, "lowest_mixture_of_other_formulas": [{"formula": "C", "share_of_atoms": 0.441}, {"formula": "(H3O)Br·2H2O", "space_group": "Cc", "share_of_atoms": 0.324, "formation_energy_eV_per_atom": -0.978, "structure_is_from": "the Materials Project"}, {"formula": "(H3O)Br", "space_group": "R3m", "share_of_atoms": 0.147, "formation_energy_eV_per_atom": -0.827, "structure_is_from": "the Materials Project"}, {"formula": "CO2", "space_group": "Pa-3", "share_of_atoms": 0.088, "formation_energy_eV_per_atom": -1.384, "structure_is_from": "the Materials Project"}], "energy_above_that_mixture_meV_per_atom": 284}, "measured": ["Measured at 203 K: a = 7.521 Å, b = 3.937 Å, c = 26.077 Å and β = 99.80° (Duclos et al., Acta Crystallographica E, 2001; COD 2200474). The relaxed volume is 5.3% smaller. In the measured cell, the relaxed fractional coordinates put every atom but H within 0.18 Å of its measured place, and every H within 0.28 Å. A measured place of H is often rough, above all where it was found with X-rays, which hardly see H and put it too near the atom that it is bonded to."], "notes_on_the_results": {"notes": ["DFT reaches this structure both by itself and after a learned potential has taken the relaxation's first steps. No distortion of lower symmetry was looked for, except any that an order of spins or orbitals brings, so the crystal may be unstable against one.", "Its volume ends 5% smaller than in the measured structure from which it began. The calculation leaves out thermal and zero-point expansion.", "The strongest bonds, judged by their lengths, form separate C₈H₅O₃Br groups, and the shortest contact between those is H–O at 2.30 Å. Between atoms other than H it is C–O at 2.82 Å.", "No moments survive from a start with parallel spins.", "The band gap is direct, at the zone-boundary point k = (0.5, 0, 0). Here k is in the reciprocal axes of the conventional cell."]}, "run_times": {"relaxation_and_ground_state": ["The learned potential PET-MAD, first guess at the structure, which DFT may not use (68 atoms): 39 s on 4 vCPUs (AMD EPYC).", "r²SCAN+rVV10 single point, 2 runs (68 atoms, 18 k-points, spin-polarised): 18 s each on 16 vCPUs (AMD EPYC).", "r²SCAN+rVV10 relaxation, 5 runs (68 atoms): from 14 s (18 k-points, 2 steps) to 36 s (18 k-points, 13 steps) on 16 vCPUs (AMD EPYC), summing to 1.8 min.", "r²SCAN+rVV10 single point with band energies, 2 runs (68 atoms, 18 k-points): 16 s (bands at 23 k-points) and 24 s (bands at 52 k-points) on 16 vCPUs (AMD EPYC).", "Together these used 51 vCPU-minutes."]}}